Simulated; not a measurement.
{"series": "Adatoms on one layer of pseudomorphic Pd on Ru(0001)", "what_changes": "the adatom", "about": "These values are gathered from the members' own records, and the series may have further members that aren't given here. A pair of members is compared in the methods that have both. The methods disagree on it if two put it in opposite orders, each by more than any stated margin, and it's otherwise too close to tell if one is within that margin. Signs are counted likewise. A percentage is null where the mean size is within the margin. Agreement between methods doesn't show that they're right.", "quantities": [{"quantity": "barrier for hopping, in the easiest direction, in eV", "methods_and_checks": ["Plane-wave PAW in the DFT code. Sites and paths were searched on a learned potential that was corrected to each member's first method, and were converged in every semilocal one, while any hybrid's values are single points. A barrier for hopping is the highest saddle on the lowest route that was found from the adatom's lowest site to a copy of it, less that site's energy. On flat faces, mostly of metals, r²SCAN+rVV10's barriers have a median error of 26% against 87 measurements, which misses our mark of 20%. No strained, capped, alloyed or partly covered metal was among them."], "members": [{"member": "Co", "r²SCAN+rVV10": 0.065, "PBEsol": 0.093, "RPBE": 0.069}, {"member": "Cu", "r²SCAN+rVV10": 0.099, "PBEsol": 0.102, "RPBE": 0.08}, {"member": "Mo", "note": "Its own record lists a doubt.", "r²SCAN+rVV10": 0.06, "PBEsol": 0.13, "RPBE": 0.073}, {"member": "Ru", "r²SCAN+rVV10": 0.103, "PBEsol": 0.143, "RPBE": 0.113}, {"member": "Pd", "r²SCAN+rVV10": 0.088, "PBEsol": 0.092, "RPBE": 0.074}, {"member": "W", "note": "Its own record lists a doubt.", "r²SCAN+rVV10": 0.158, "PBEsol": 0.249, "RPBE": 0.159}], "agreement": {"margin": 0.02, "all methods": {"on_each_member's_sign": {"agree": 6, "disagree": 0}, "on_each_pair's_order": {"agree": 6, "disagree": 2, "too_close_to_tell": 7}}, "PBEsol against r²SCAN+rVV10": {"on_each_member's_sign": {"agree": 6, "disagree": 0}, "on_each_pair's_order": {"agree": 6, "disagree": 2, "too_close_to_tell": 7}, "mean_difference": 0.0393, "mean_absolute_difference_as_percent_of_the_mean_size": 41.2, "mean_absolute_difference_in_changes_between_members_as_percent_of_their_mean_size": 105.7}, "RPBE against r²SCAN+rVV10": {"on_each_member's_sign": {"agree": 6, "disagree": 0}, "on_each_pair's_order": {"agree": 7, "disagree": 0, "too_close_to_tell": 8}, "mean_difference": -0.000833, "mean_absolute_difference_as_percent_of_the_mean_size": 10.6, "mean_absolute_difference_in_changes_between_members_as_percent_of_their_mean_size": 38.2}}}, {"quantity": "adsorption energy, in eV", "methods_and_checks": ["Plane-wave PAW in the DFT code. Sites and paths were searched on a learned potential that was corrected to each member's first method, and were converged in every semilocal one, while any hybrid's values are single points. An adsorption energy is from the clean slab and the free atom, and is negative where the atom binds. Against 26 measured adsorption energies of metal atoms, nearly all on metals, r²SCAN+rVV10's median error is 26% (0.53 eV; always guessing the measured median gives 15%), and it binds too strongly in 21. That misses our mark of 10%."], "members": [{"member": "Co", "r²SCAN+rVV10": -3.269, "PBEsol": -3.556, "RPBE": -2.507}, {"member": "Cu", "r²SCAN+rVV10": -3.133, "PBEsol": -3.087, "RPBE": -2.248}, {"member": "Mo", "note": "Its own record lists a doubt.", "r²SCAN+rVV10": -2.853, "PBEsol": -3.44, "RPBE": -2.348}, {"member": "Ru", "r²SCAN+rVV10": -3.563, "PBEsol": -4.097, "RPBE": -2.824}, {"member": "Pd", "r²SCAN+rVV10": -3.124, "PBEsol": -3.082, "RPBE": -2.085}, {"member": "W", "note": "Its own record lists a doubt.", "r²SCAN+rVV10": -3.865, "PBEsol": -4.809, "RPBE": -3.348}], "agreement": {"margin": 0.02, "all methods": {"on_each_member's_sign": {"agree": 6, "disagree": 0}, "on_each_pair's_order": {"agree": 12, "disagree": 2, "too_close_to_tell": 1}}, "PBEsol against r²SCAN+rVV10": {"on_each_member's_sign": {"agree": 6, "disagree": 0}, "on_each_pair's_order": {"agree": 12, "disagree": 2, "too_close_to_tell": 1}, "mean_difference": -0.377, "mean_absolute_difference_as_percent_of_the_mean_size": 12.3, "mean_absolute_difference_in_changes_between_members_as_percent_of_their_mean_size": 108.8}, "RPBE against r²SCAN+rVV10": {"on_each_member's_sign": {"agree": 6, "disagree": 0}, "on_each_pair's_order": {"agree": 12, "disagree": 2, "too_close_to_tell": 1}, "mean_difference": 0.741, "mean_absolute_difference_as_percent_of_the_mean_size": 22.5, "mean_absolute_difference_in_changes_between_members_as_percent_of_their_mean_size": 58.3}}}]}